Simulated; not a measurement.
{"formula": "CaSn3Se4", "space_group": "Pm", "property": "Mössbauer parameters", "of": {"nucleus": "119Sn"}, "method": {"name": "r²SCAN+rVV10", "program": "dft", "known_error": "In our tests its isomer shifts missed 27 measured ones by 0.12 mm/s on average, and its splittings were typically a quarter off, and too large for tin(II)."}, "notes": ["The parameters are for atoms at rest. Velocities are for the γ ray of 23.87 keV. The splitting has the sign of eQVzz, for the excited level's tabulated quadrupole moment Q of −132 mb (Stone, IAEA, INDC(NDS)-0833, 2021). A site's number counts its element's sites in the structure's order.", "The isomer shift is against CaSnO₃ or SnO₂, from the density at the nucleus by a straight line that is fitted to the measured shifts of 27 sites. How well it ranks similar crystals hasn't been tested.", "Spin–orbit coupling is left out, which can move the gradients at and beside Sn. In our tests it moved some heavy elements' by next to nothing, and Bi's in Bi₂Se₃ by over half."], "caution": "The crystal's structure or ground state is in some doubt; see the notes after the results.", "structure": {"cell": {"a": 4.314, "b": 4.197, "c": 11.948, "beta": 96.36}, "sites": [["Ca", "1a", 0, 0, 0], ["Sn", "1a", 0.1027, 0, 0.5094], ["Sn", "1b", 0.4648, 0.5, 0.7503], ["Sn", "1b", 0.5771, 0.5, 0.2527], ["Se", "1a", 0.1198, 0, 0.2547], ["Se", "1a", 0.8923, 0, 0.7557], ["Se", "1b", 0.4962, 0.5, 0.9849], ["Se", "1b", 0.6787, 0.5, 0.4835]], "relaxed_in": "r²SCAN+rVV10", "starting_structure": "a calculated one from the Open Quantum Materials Database"}, "values": {"sites": {"Sn1": {"isomer_shift_mm_per_s": 3.57, "quadrupole_splitting_mm_per_s": -1.08, "Vzz_1e21_V_per_m2": 12.6, "asymmetry": 0.44, "Vzz_axis": "towards a neighbouring Se"}, "Sn2": {"isomer_shift_mm_per_s": 3.37, "quadrupole_splitting_mm_per_s": 0.6, "Vzz_1e21_V_per_m2": -6.94, "asymmetry": 0.48, "Vzz_axis": "at 48° to its shortest bond (to Se)"}, "Sn3": {"isomer_shift_mm_per_s": 3.57, "quadrupole_splitting_mm_per_s": 0.41, "Vzz_1e21_V_per_m2": -4.99, "asymmetry": 0.13, "Vzz_axis": "at 22° to its shortest bond (to Se)"}}, "mean_isomer_shift_mm_per_s": 3.5}, "ground_state": {"method": "r²SCAN+rVV10", "program": "dft", "energy_above_hull_meV_per_atom": 43, "magnetic_order": "none"}, "notes_on_the_results": {"notes": ["By Löwdin's projections, Sn1's valence shell holds 1.86 s and 1.75 p electrons, of which the p orbital along the axis of Vzz holds 0.51 electrons, and the two across it 0.62 each on average; Sn2's valence shell holds 1.81 s and 1.85 p electrons, of which the p orbital along the axis of Vzz holds 0.68 electrons, and the two across it 0.58 each on average; Sn3's valence shell holds 1.85 s and 1.81 p electrons, of which the p orbital along the axis of Vzz holds 0.63 electrons, and the two across it 0.59 each on average. These counts move charge from anions to cations, so they compare only between sites with like neighbours, and to about 0.03 electron. In our tests an imbalance of under 0.2 electron followed the gradient poorly. In a few test crystals an s electron was worth about +3.6 mm/s of shift, and a p electron −0.4.", "The remaining notes are on the crystal's structure and ground state.", "In r²SCAN+rVV10, a gap as narrow as this crystal's is often half the real one, or less."]}, "run_times": {"this_property": ["r²SCAN+rVV10 single point with electric field gradients (8 atoms, 168 k-points): 37 s on 4 vCPUs (AMD EPYC).", "r²SCAN+rVV10 single point (8 atoms, 168 k-points): 41 s on 4 vCPUs (AMD EPYC).", "Together these used 5.2 vCPU-minutes."]}}